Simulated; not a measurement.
{"formula": "Ta2FePtSn2", "space_group": "I-42d", "property": "point defect", "of": {"defect": "Sn vacancy"}, "method": {"name": "r²SCAN supercell at one k-point, searched from several starting structures in PBEsol, corrected for its size, and set against HSE06's band edges", "program": "VASP 6.6.1, with our DFT code for the band edges and the permittivity, and pydefect 0.10.1 for the correction"}, "notes": ["Charges from +2 to −4 were calculated, in a supercell of 60 atoms whose images lie 11.4 Å apart. There, at one mean-value k-point, away from Γ, VASP relaxed 18 defect structures with PBEsol, and then, with r²SCAN, the best at each charge that the defect held. A relaxation stops, often at its first step in the second functional, once it is predicted to gain under 4 meV more in the first or 8 meV in the second, and that gain is counted. One that runs out of steps may have up to 50 meV left. The size correction (after Kumagai and Oba) uses a static permittivity of 31 to 32 by axis.", "The remaining notes are on the crystal's structure and ground state.", "r²SCAN puts the magnetic metals Cr, Fe and Co too low in energy beside many of their compounds, so one that has been made can seem unstable, most of all where that element is among its competing phases.", "In an intermetallic compound, boride, carbide or silicide of a transition metal, the gap in r²SCAN can be too wide as well as too narrow."], "caution": "Some of these results are doubtful; see the notes after them.", "values": {"host_band_gap_eV": 1.4, "stable_charges": null, "transition_levels": [{"charges": "0/-1", "above_valence_band_eV": null, "below_conduction_band_eV": null}, {"charges": "-1/-2", "above_valence_band_eV": 0.76, "below_conduction_band_eV": 0.64}, {"charges": "-2/-3", "above_valence_band_eV": 0.86, "below_conduction_band_eV": 0.54}, {"charges": "-3/-4", "above_valence_band_eV": 0.95, "below_conduction_band_eV": 0.45}], "formation_energy_with_fermi_level_at_valence_band_top_eV": {"0": 5.23, "-1": 5.56, "-2": 6.32, "-3": 7.18, "-4": 8.13}, "formation_energy_with_fermi_level_in_mid_gap_eV": 4.86, "growth_for_these_energies": {"favours_the_defect": "most", "chemical_potentials_from_elements_at_0_K_eV": {"Sn": -0.05}, "in_equilibrium_with": ["solid Ta₆Fe₇ from the Materials Project", "solid Ta₁₃Pt₃ from our own calculations", "solid Ta₄Pt₅Sn₅ from OQMD"]}, "opposite_growth": {"chemical_potentials_from_elements_at_0_K_eV": {"Sn": 0.0}, "in_equilibrium_with": ["elemental Sn"], "adds_to_formation_energy_eV": 0.05}, "unpaired_electrons": {"0": 2, "-1": 3, "-2": null, "-3": 1, "-4": 0}, "capture_of_a_carrier": {"charge_before": -2, "captures": "hole", "zero_phonon_line_eV": 0.76, "relaxation_energy_eV": 0.1, "mean_phonon_energy_meV": null, "huang_rhys_factor": null, "classical_barrier_to_nonradiative_capture_eV": null, "emission_peak_if_radiative_eV": 0.66, "emission_width_at_300_K_eV": 0.17}}, "structure": {"cell": {"a": 6.107, "c": 12.094}, "sites": [["Ta", "8d", 0.2348, 0.25, 0.125], ["Fe", "4a", 0, 0, 0], ["Pt", "4b", 0, 0, 0.5], ["Sn", "8d", 0.7638, 0.25, 0.125]], "relaxed_in": "r²SCAN", "starting_structure": "a calculated one from the Open Quantum Materials Database"}, "ground_state": {"method": "r²SCAN", "program": "our DFT code", "energy_above_hull_meV_per_atom": 9, "magnetic_order": "none"}, "notes_on_the_results": {"notes": ["Aligned by the mean electrostatic potential, HSE06's valence-band top lies 0.26 eV below r²SCAN's, and its conduction-band bottom 0.13 eV above r²SCAN's, whose gap is 1.01 eV with the supercell's settings. These values leave out spin–orbit coupling, which narrows the ground state's gap by 0.05 eV. Unless it is said below, a deep level stays put while those edges move, so its depth changes by that edge's shift.", "At a charge of 0 the hole has a wide orbital made of the band's own states, so that hole's energy is counted from the valence-band top, and moves with it from r²SCAN to HSE06. It isn't clear whether one of its orbitals shifts with a band edge from r²SCAN to HSE06, which leaves its donor level (between 1.05 and 1.40 eV below the conduction-band bottom) and its acceptor level (between 0.07 and 0.59 eV above the valence-band top) unsettled.", "At a charge of 0, with two unpaired electrons and 56% of the atoms' spin on five Fe and one Ta, its 2 nearest Fe (at first 2.59 Å away) move about 0.05 Å outwards, its 2 nearest Pt (at first 2.69 Å away) move about 0.1 Å inwards, and its 5 nearest Ta (at first 2.88 to 3.05 Å away) move about 0.05 Å inwards. At a charge of −1, with three unpaired electrons and 54% of the atoms' spin on five Fe and one Ta, its 2 nearest Fe (at first 2.59 Å away) move about 0.05 Å outwards, its 2 nearest Pt (at first 2.69 Å away) move about 0.05 Å inwards, and its 5 nearest Ta (at first 2.88 to 3.05 Å away) move about 0.05 Å inwards. At a charge of −2, with two unpaired electrons and 53% of the atoms' spin on five Fe, its 2 nearest Fe (at first 2.59 Å away) move about 0.05 Å outwards, its 2 nearest Pt (at first 2.69 Å away) move about 0.1 Å inwards, and its 5 nearest Ta (at first 2.88 to 3.05 Å away) move about 0.1 Å inwards. At a charge of −3, with one unpaired electron and 48% of the atoms' spin on three Fe, its 2 nearest Fe (at first 2.59 Å away) move about 0.05 Å outwards, its 2 nearest Pt (at first 2.69 Å away) move about 0.05 Å inwards, and its 5 nearest Ta (at first 2.88 to 3.05 Å away) move about 0.15 Å inwards. At a charge of −4, its 2 nearest Fe (at first 2.59 Å away) move about 0.05 Å outwards, its 2 nearest Pt (at first 2.69 Å away) move about 0.05 Å inwards, and its 5 nearest Ta (at first 2.88 to 3.05 Å away) move about 0.2 Å inwards.", "At a charge of −2 the defect can capture a hole from the valence-band top, which frees 0.76 eV. The atoms then move, by 2.2 amu^½ Å in mass-weighted distance, and give 0.10 eV to phonons, so the emission peaks at 0.66 eV. Of that relaxation, 0.03 eV is the correction for the cell's size, mostly for the ions' polarisation beyond it. The motion and its forces are only those within the cell. They relax too little within the cell for the phonons' energy to be told from noise, but by a classical estimate the band is 0.17 eV wide at half its height at 300 K. As it came, that energy is 16 meV, for a Huang–Rhys factor of 6.2, which is only for information. The two states' parabolas cross 1.1 eV up, which is the classical barrier to capture without light. Any error in HSE06's gap passes into these energies. With so little relaxation the barrier can't be told from noise either. In our tests in GaN, this method's emission peaks were 0.15 to 0.9 eV too low.", "The spin isn't settled, since with no unpaired electrons the charge of −2 lies only about 0.03 eV higher than with two. This method has missed carriers that trap themselves on low-spin Co in its oxides, so it may miss one on Fe and Pt here, and a level near a band edge may in truth be deeper.", "A separate search, for the crystal's doping limits, found this defect lower, with a formation energy at the valence-band top of 4.54 eV at a charge of +3. So which charges are stable isn't settled, nor is any level or energy that this undercuts.", "These numbers aren't settled, and are only for information. The charges that came out stable are 0, −1, −2, −3 and −4. With the Fermi level at the valence-band top, the formation energy came out at 5.82 eV at a charge of +2 and 5.33 eV at +1. Counted from the valence-band top, the runs put the level (0/−1) at 0.33 eV.", "The size correction reaches 1.9 eV, so the energy at a charge of −4 is less sure. The charges −2 and −3 are stable by 0.05 eV at most, which is within this method's error, so they may not all be stable. Each charge's spin was chosen at a k-point that splits degenerate levels, and in PBEsol unless another came close there, so a higher one may be the true one. HSE06 may make the gap of a non-magnetic compound of Fe far too wide, as it does pyrite's by over 1 eV, so levels may lie nearer one edge or both than is given. The edges' error also passes into the formation energies of charged states, and of those with a shallow or localised carrier.", "The remaining notes are on the crystal's structure and ground state.", "The crystal lies 9 meV per atom above another structure of this formula, one from our own calculations in space group R3m."], "on_the_method": {"known_error": "This sort of defect wasn't checked systematically, but donors' levels deeper than 0.1 eV were 0.4 eV from measured ones on average, and anion vacancies' 0.6 eV; formation energies were 0.5 eV off for Schottky and Frenkel pairs, nearly all in halides, and a like calculation of neutral oxygen vacancies was 0.8 eV off."}}, "run_times": {"this_property": ["Our DFT code, r²SCAN single point (12 atoms, 75 k-points): 12 s on 4 vCPUs (AMD EPYC).", "Our DFT code, HSE06 single point with band energies (12 atoms, 75 k-points, bands at 3 k-points): 88 s on 16 vCPUs (AMD EPYC).", "Our DFT code, r²SCAN single point with band energies (12 atoms, 75 k-points, bands at 4 k-points): 9 s on 4 vCPUs (AMD EPYC).", "Our DFT code, r²SCAN DFPT Γ-point phonons, permittivity and Born charges with their ground state (12 atoms, 5×5×5 k-mesh, further k-points of its own for the field's response): 99 s on 16 vCPUs (AMD EPYC).", "pydefect, finite-size charge corrections, 24 runs: 2 to 3 s each on 4 vCPUs, summing to 61 s.", "Its runs, timed or not, include those on the perfect crystal, and any on an element, but not those behind its hull of competing phases."]}}